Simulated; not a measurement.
{"formula": "Zr5Co3", "space_group": "P6_3/mcm", "property": "Bader charges", "method": {"name": "r²SCAN, with Bader's analysis of the density", "program": "our DFT code", "known_error": "In our tests on over 100 crystals, our DFT code's and VASP's mean charges of an element differed by 0.01 e in the median, and by about 0.3 e at most, in perchlorates, where our DFT code's match a calculation with all the electrons."}, "notes": ["A Bader charge is not an oxidation state: in a salt it's usually smaller, and in an alloy it also counts how the atoms share the space.", "Our own script averages the atoms' charges, and gives any maximum of the density on a bond between two like atoms of a non-metal or metalloid to those atoms.", "Electrons between the atoms, as in an electride, count as an atom's unless the density has a maximum there.", "The remaining notes are on the crystal's structure and ground state.", "r²SCAN puts the magnetic metals Cr, Fe and Co too low in energy beside many of their compounds, so one that has been made can seem unstable, most of all where that element is among its competing phases.", "r²SCAN can give a metal moments that are too large, or that the real one lacks, and can choose the wrong order."], "caution": "The crystal's structure or ground state is in some doubt; see the notes after the results.", "values": {"mean_charges_e": {"Zr": 1.08, "Co": -1.8}, "mean_basin_volumes_Å3": {"Zr": 16.3, "Co": 20.6}}, "structure": {"cell": {"a": 7.649, "c": 5.66}, "sites": [["Zr", "4d", "1/3", "2/3", 0], ["Zr", "6g", 0.2427, 0, 0.25], ["Co", "6g", 0.6001, 0, 0.25]], "relaxed_in": "r²SCAN", "starting_structure": "a calculated one from the Alexandria database"}, "ground_state": {"method": "r²SCAN", "program": "our DFT code", "energy_above_hull_meV_per_atom": 116, "magnetic_order": "antiferromagnetic"}, "notes_on_the_results": {"notes": ["The remaining notes are on the crystal's structure and ground state.", "In its magnetic order, a distortion strains the crystal by up to 2.0% and shifts atoms by up to 0.05 Å, which is averaged out in the structure that is given."]}, "run_times": {"this_property": ["Our DFT code, r²SCAN single point with Bader charges (32 atoms, 216 k-points, spin-polarised): 7.5 min on 16 vCPUs (Intel Xeon)."]}}